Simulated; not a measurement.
{"formula": "URhIn5", "space_group": "P4/mmm", "property": "plasma frequency and Fermi velocity", "method": {"name": "r²SCAN", "program": "The DFT code and BoltzTraP2 26.3.1", "known_error": "In our tests on 28 metals, its plasma frequencies missed the measured ones by 13% in the median and were mostly too high, most of all in the magnets Fe and FeSn, at 1.7 and 2.6 times the measured."}, "notes": ["BoltzTraP2 interpolated the bands from 1066 irreducible k-points. The sums over the Fermi surface are at 300 K, without spin–orbit coupling. The plasma frequency is Drude's, unscreened. All electrons are taken to have one mean free path λ, which isn't calculated. Correlations that make electrons heavier are left out.", "In reality an actinide's 5f bands are much changed by spin–orbit coupling and by correlation, which are left out, so these figures are only a rough guide wherever those bands reach the Fermi level.", "These are the figures of the magnetic order that is given, and can change much with that order.", "The remaining notes are on the crystal's structure and ground state.", "A partly filled 5f shell has several states in r²SCAN, and a calculation can end in one that is up to 0.1 eV per atom above the lowest, with another gap and another ranking of the magnetic orders. In our tests, r²SCAN's volumes for metals with moments on uranium ran from 4% too small to 7% too large.", "DFT can miss strong correlation in the 5f bands of uranium, so the real states at the Fermi level may be quite different.", "r²SCAN can give a metal moments that are too large, or that the real one lacks, and can choose the wrong order."], "caution": "The crystal's structure or ground state is in some doubt; see the notes after the results.", "structure": {"cell": {"a": 4.638, "c": 7.521}, "sites": [["U", "1a", 0, 0, 0], ["Rh", "1b", 0, 0, 0.5], ["In", "1c", 0.5, 0.5, 0], ["In", "4i", 0, 0.5, 0.3035]], "relaxed_in": "r²SCAN", "starting_structure": "a calculated one from the Open Quantum Materials Database"}, "values": {"plasma_frequency_eV": 3.74, "rms_fermi_velocity_1e5_m_per_s": 5.74, "resistivity_times_mean_free_path_1e-16_ohm_m2": 21.9, "lowest_plasma_frequency_eV": 3.04, "highest_plasma_frequency_eV": 4.05, "resistivity_times_mean_free_path_along_best_axis_1e-16_ohm_m2": 19.4, "resistivity_times_mean_free_path_along_worst_axis_1e-16_ohm_m2": 29.3}, "ground_state": {"method": "r²SCAN", "program": "dft", "energy_above_hull_meV_per_atom": 0, "magnetic_order": "antiferromagnetic", "kind_of_order_is_decided_in_this_method": false}, "notes_on_the_results": {"notes": ["The plasma frequency is 4.05 eV in the ab plane and 3.04 along c, with a root mean square of 3.74. On their own k-mesh, these sums have 0.38 states per eV and atom at the Fermi level.", "The resistivity times λ is 19.4 × 10⁻¹⁶ Ω m² in the ab plane and 29.3 along c, with a harmonic mean of 21.9.", "The remaining notes are on the crystal's structure and ground state.", "The ground state's moments on uranium are the spins alone, without the orbital moments that spin–orbit coupling brings. The real moments on uranium, and their order, may be quite different, and in many such metals they vanish.", "Its orders lie further apart than couplings of spins could put them, mostly by their fillings of the 5f orbitals, so the order is in doubt."]}, "run_times": {"this_property": ["r²SCAN single point with band energies, 10 runs (14 atoms, 288 k-points, spin-polarised): from 39 s (bands at 30 k-points) to 2.2 min (bands at 533 k-points) on 16 vCPUs (AMD EPYC), summing to 15 min.", "BoltzTraP2, band interpolation and Boltzmann transport, 5 runs (14 atoms, 14 bands): from 7 s (30 irreducible k-points) to 15 s (1,066 irreducible k-points) on 4 vCPUs (AMD EPYC), summing to 49 s.", "Together these used 4.1 vCPU-hours."]}}